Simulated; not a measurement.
{"formula": "Na3Ba(O2)4", "space_group": "I4/mmm", "property": "relaxed structure and formation energy", "method": {"name": "r²SCAN", "program": "dft", "known_error": "On oxides and halides in our tests, it missed measured formation enthalpies by 0.07 eV per atom and volumes by 1% on average. Its competing phases and elements may have used any of our builds. Put on one zero, their energies agreed within 0.13 meV per atom in nine of ten, but about one magnetic run in fifty ended in another state."}, "notes": ["A learned potential took the relaxation's first steps, and DFT finished it. No distortion of lower symmetry was looked for, except any that an order of spins or orbitals brings, so the crystal may be unstable against one.", "The hull is built from a list of measured and predicted phases of these elements, in the same method. Most of those were relaxed by a learned potential and then loosely by DFT, which in a few left the potential's cell as it was.", "The states at the Fermi level are averaged over about 0.1 eV.", "A label such as Na1 counts that element's sites, in the structure's order.", "The formation energy is relative to bcc Na, bcc Ba and O₂ molecules.", "Our list of phases has no other structure of this formula, so none was compared.", "r²SCAN can give a metal moments that are too large, or that the real one lacks, and can choose the wrong order."], "caution": "Some of these results are doubtful; see the notes after them.", "values": {"formation_energy_eV_per_atom": -1.115, "energy_above_hull_meV_per_atom": 49, "cohesive_energy_eV_per_atom": 3.45, "band_gap_eV": 0.0, "states_at_fermi_level_per_eV_per_atom": 0.48, "unenhanced_sommerfeld_coefficient_mJ_per_K2_per_mol_of_atoms": 1.14, "density_g_per_cm3": 3.29, "volume_Å3_per_atom": 14.06, "magnetic_order": "ferromagnetic", "kind_of_order_is_decided_in_this_method": true, "net_moment_μB_per_formula_unit": 3.0, "dimensions_of_bonding": 3, "is_polar": false, "nearest_neighbours_Å": {"O–O": 1.37, "Na–O": 2.35, "Ba–O": 2.74}, "neighbours": {"Na1": "8 O at 2.57 Å [NaO₈ cube]", "Na2": "8 O at 2.35 Å", "Ba": "8 O at 2.74 Å [BaO₈ cube; 8 more O at 3.50 Å]", "O": "1 O at 1.37 Å, 3 Na (2 at 2.35 and 1 at 2.57 Å) and 1 Ba at 2.74 Å"}, "shortest_distances_of_other_pairs_Å": {"Na–Na": 3.8, "Na–Ba": 3.8}, "lowest_mixture_of_other_formulas": [{"formula": "NaO2", "space_group": "Pnnm", "share_of_atoms": 0.75, "formation_energy_eV_per_atom": -0.856, "structure_is_from": "the Materials Project"}, {"formula": "BaO2", "space_group": "I4/mmm", "share_of_atoms": 0.25, "formation_energy_eV_per_atom": -2.087, "structure_is_from": "the Materials Project"}], "energy_above_that_mixture_meV_per_atom": 49}, "structure": {"cell": {"a": 6.369, "c": 8.315}, "sites": [["Na", "2a", 0, 0, 0], ["Na", "4d", 0, 0.5, 0.25], ["Ba", "2b", 0, 0, 0.5], ["O", "16m", 0.2388, 0.2388, 0.1683]], "relaxed_in": "r²SCAN", "before_relaxation": {"source": "a calculated one from the Alexandria database", "space_group": "I4/mmm", "cell": {"a": 6.492, "c": 8.54}, "sites": [["Na", "2a", 0, 0, 0], ["Na", "4d", 0, 0.5, 0.25], ["Ba", "2b", 0, 0, 0.5], ["O", "16m", 0.2417, 0.2417, 0.1688]]}}, "notes_on_the_results": {"notes": ["Through its 8 O, each Na shares edges with 8 Na and 4 Ba. Through its 8 O, Ba shares edges with 12 Na.", "The relaxed crystal is itself among the listed phases, one from Alexandria.", "The crystal's O₂ or O₃ groups have unpaired electrons, which r²SCAN spreads into a band. The superoxides of K, Rb and Cs are really insulators (Kováčik et al., 2012, arXiv:1206.1423), and this crystal may well be one too."]}, "run_times": {"relaxation_and_ground_state": ["The learned potential PET-MAD, first guess at the structure, which DFT may not use (12 atoms): 17 s on 4 vCPUs (AMD EPYC).", "r²SCAN single point, 5 runs (12 atoms): from 6 s (75 k-points, spin-polarised) to 17 s (192 k-points, spin-polarised, light settings) on 4 vCPUs, summing to 51 s.", "r²SCAN single point, 8 runs (spin-polarised): from 6 s (24 atoms, 96 k-points, light settings) to 27 s (24 atoms, 256 k-points) on 16 vCPUs, summing to 1.7 min.", "r²SCAN relaxation, 3 runs (spin-polarised): from 15 s (24 atoms, 256 k-points, 5 steps) to 20 s (12 atoms, 6×6×6 k-mesh, 6 steps) on 16 vCPUs, summing to 52 s.", "r²SCAN single point with band energies, 3 runs (12 atoms, 8×8×8 k-mesh, spin-polarised): from 5 s (bands at 17 k-points) to 18 s (bands at 145 k-points) on 16 vCPUs (AMD EPYC), summing to 29 s.", "Together these used 54 vCPU-minutes."]}}